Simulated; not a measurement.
{"formula": "CuTaO3F", "space_group": "P-1", "property": "lattice thermal conductivity", "of": {"temperature_K": 300}, "method": {"name": "the phonons' Boltzmann equation with three-phonon, four-phonon and isotope scattering but none by spins, and wave-like tunnelling between branches, on forces from r²SCAN", "program": "The DFT code, phono3py 4.13 and FourPhonon 1.3, with our own scripts for the force constants", "known_error": "In our test of r²SCAN near 300 K on 44 crystals that are bonded in three dimensions, it lay typically 13% above single crystals' measured values and 50% above polycrystals', and one in ten was off by a factor of 2. None of those was a metal or a magnet, or held hydrogen."}, "notes": ["The crystal is taken as perfectly ordered, and any mixing of its elements on one kind of site, as in a solid solution, would usually lower the conductivity, and greatly if their masses differ widely.", "The conductivity is a mean over directions, for the perfect lattice as it is at 0 K, whether or not that survives to this temperature.", "The force constants were fitted to the forces in 70 randomly displaced supercells, with Born charges found by perturbation theory with PBEsol+U, on the crystal as relaxed in that, with a U of 7 eV on Cu.", "The forces are those of the antiferromagnetic state that was calculated, at 0 K. Heat that the spins carry is left out, and so is their scattering of phonons. That scattering would lower the lattice's part, above all where the spins are disordered. In our test at 300 K, MnF₂, MnO and MnTe, and NiO and Fe₂O₃ with a U, came out at 0.7 to 1.4 times their measured conductivities, but Cr₂O₃ at 3.4 times.", "The strongest bonds set the cubic forces' share, which says little of a loosely held atom.", "The carriers' medians are weighted by the heat that each mode carries, and that of the free path needn't be the product of the other two. These medians follow whichever modes still carry the heat, so more scattering can raise them.", "The carriers' speed along a direction is only its part that way, and the figures that name no direction are of the mean.", "Branches are counted from the lowest at each wavevector.", "The phonons' mesh has 637 wavevectors, and a listed mode's share of the heat is that of all its equivalent wavevectors together. The modes nearest Γ also stand for the longer waves that the mesh misses, so their shares, and those of the lowest frequencies, depend on the mesh.", "Tunnelling between branches is in the conductivity, and is left out of the shares of the heat and of the medians.", "An element's sites are numbered in the order in which the structure lists them.", "The heat capacity and the diffusivity too are the vibrations' alone.", "Wavevectors q are in the reciprocal axes of the conventional cell.", "The values leave out spin–orbit coupling.", "The remaining notes are on the crystal's structure and ground state.", "r²SCAN can choose the wrong magnetic order, or give one to a crystal that really has none."], "caution": "The crystal's structure or ground state is in some doubt; see the notes after the results.", "values": {"conductivity_W_per_m_K": 8.3, "conductivity_by_axis_W_per_m_K": {"a": 9.9, "b": 5.7, "c": 8.7}, "principal_conductivities_W_per_m_K": [4.3, 8.7, 12], "isotopically_pure_conductivity_W_per_m_K": 8.3, "conductivity_in_100_nm_grains_W_per_m_K": 5.4, "conductivity_by_axis_within_one_100_nm_grain_W_per_m_K": {"a": 6.6, "b": 3.9, "c": 5.5}, "frequency_below_which_heat_is_carried_in_100_nm_grains_cm-1": {"50%": 79, "90%": 290}, "percent_of_heat_by_the_lowest_three_branches_in_100_nm_grains": 58, "lattice_thermal_diffusivity_mm2_per_s": 3.2, "isochoric_heat_capacity_MJ_per_m3_K": 2.57, "heat_carriers": {"median_free_path_nm": 42, "median_speed_km_per_s": 2.7, "median_lifetime_ps": 14, "percent_of_heat_capacity_that_carries_half_the_heat": 1.0}, "heat_carriers_along_the_best_direction": {"median_speed_km_per_s": 2.4, "median_lifetime_ps": 15, "percent_of_heat_capacity_that_carries_half_the_heat": 0.73}, "heat_carriers_along_the_worst_direction": {"median_speed_km_per_s": 1.3, "median_lifetime_ps": 10, "percent_of_heat_capacity_that_carries_half_the_heat": 1.4}, "frequency_below_which_heat_is_carried_cm-1": {"50%": 55, "90%": 212}, "percent_of_heat_by_frequency_cm-1": {"0 to 50": 42, "50 to 100": 30, "100 to 150": 12, "150 to 200": 5, "200 to 250": 2, "250 to 300": 2, "300 to 350": 2, "over 350": 4}, "percent_of_heat_by_branch": {"1": 21, "2": 29, "3": 21, "4": 3, "5": 3, "6": 2, "7 to 36": 21}, "modes_that_carry_the_most_heat": [{"branch": 2, "at": "q = (0, 0, 1/7)", "equivalent_wavevectors": 2, "frequency_cm-1": 22, "speed_km_per_s": 2.7, "lifetime_ps": 220, "percent_of_heat": 3.4}, {"branch": 1, "at": "q = (1/13, 0, 0)", "equivalent_wavevectors": 2, "frequency_cm-1": 18, "speed_km_per_s": 3.0, "lifetime_ps": 200, "percent_of_heat": 3.4}, {"branch": 3, "at": "q = (1/13, 0, 0)", "equivalent_wavevectors": 2, "frequency_cm-1": 40, "speed_km_per_s": 5.7, "lifetime_ps": 40, "percent_of_heat": 2.4}, {"branch": 3, "at": "q = (0, 1/7, 1/7)", "equivalent_wavevectors": 2, "frequency_cm-1": 50, "speed_km_per_s": 5.7, "lifetime_ps": 29, "percent_of_heat": 1.9}, {"branch": 2, "at": "q = (0, 1/7, 0)", "equivalent_wavevectors": 2, "frequency_cm-1": 21, "speed_km_per_s": 3.7, "lifetime_ps": 68, "percent_of_heat": 1.9}, {"branch": 3, "at": "q = (0, 1/7, 0)", "equivalent_wavevectors": 2, "frequency_cm-1": 39, "speed_km_per_s": 5.6, "lifetime_ps": 30, "percent_of_heat": 1.9}, {"branch": 3, "at": "q = (0, 0, 1/7)", "equivalent_wavevectors": 2, "frequency_cm-1": 51, "speed_km_per_s": 6.1, "lifetime_ps": 19, "percent_of_heat": 1.5}, {"branch": 2, "at": "q = (1/13, 0, 0)", "equivalent_wavevectors": 2, "frequency_cm-1": 20, "speed_km_per_s": 3.3, "lifetime_ps": 71, "percent_of_heat": 1.4}], "heat_capacity_weighted_anharmonic_linewidth_percent_of_frequency": 1.7, "cubic_forces_at_classical_thermal_displacements_percent_of_harmonic": 15, "four_phonon_percent_of_heat_carrying_phonons_scattering": 7, "tunnelling_percent_of_conductivity": 4}, "structure": {"cell": {"a": 3.791, "b": 6.617, "c": 6.583, "alpha": 66.67, "beta": 86.54, "gamma": 81.37}, "sites": [["Cu", "2i", 0.2142, 0.3578, 0.1912], ["Ta", "2i", 0.2364, 0.1621, 0.781], ["O", "2i", 0.1773, 0.3944, 0.8886], ["O", "2i", 0.225, 0.3096, 0.4882], ["O", "2i", 0.2513, 0.9169, 0.144], ["F", "2i", 0.3335, 0.8535, 0.7586]], "relaxed_in": "r²SCAN", "starting_structure": "a calculated one from the Open Quantum Materials Database"}, "ground_state": {"method": "r²SCAN", "program": "dft", "energy_above_hull_meV_per_atom": 51, "magnetic_order": "antiferromagnetic"}, "notes_on_the_results": {"notes": ["The direction of the lowest principal value lies 30° from the normal to a and c.", "The conductivity would be 8% higher without four-phonon scattering, and 1% lower in the relaxation-time approximation.", "Our own correction for the longest sound waves, which phono3py's mesh samples poorly, gives 13% of the conductivity.", "The grains' walls are taken to scatter every phonon. The conductivity in grains includes 0.32 W/(m K) of tunnelling, which was calculated again with the walls' scattering added to the modes' widths. The values by axis within one grain include tunnelling.", "Tunnelling isn't calculated again for the mean values without four-phonon scattering and with one isotope of each element, but is held at 0.32 W/(m K).", "By the fitted force constants, the lowest optical mode at Γ is 97 cm⁻¹, with 45% of its kinetic energy on Ta, 36% on Cu and 16% on O (10% on O2); and the lowest mode of the waves that double the cell, at q = (0, 0, 1/2), is 29 cm⁻¹, with 72% of its kinetic energy on Ta and 16% on O. Under 40 cm⁻¹ the fit can be off by tens of cm⁻¹, and can hide a weak instability. A mode can be low because its atoms are heavy, so these shares needn't show which atom is held most loosely.", "A separate calculation of its harmonic spectrum, by frozen waves, found no imaginary mode at its own wavevectors.", "The remaining notes are on the crystal's structure and ground state.", "Without a U, the gap in r²SCAN of a compound with moments on an open d shell can be several times too narrow."]}, "run_times": {"this_property": ["Drawing of randomly displaced supercells: 3 s on 4 vCPUs (AMD EPYC).", "r²SCAN single point, 74 runs (spin-polarised): from 32 s (96 atoms, 5 k-points) to 2.8 min (120 atoms, 16 k-points) on 16 vCPUs, summing to 78 min.", "PBEsol+U single point, 3 runs (24 atoms, spin-polarised): from 8 s (36 k-points) to 34 s (150 k-points) on 16 vCPUs (AMD EPYC), summing to 50 s.", "PBEsol+U single point, 2 runs (24 atoms, 20 k-points, spin-polarised, light settings): 12 to 14 s each on 4 vCPUs (AMD EPYC).", "PBEsol+U search for the lowest filling of the orbitals, 2 runs (24 atoms, 8 k-points, spin-polarised, light settings): 12 to 27 s each on 4 vCPUs (AMD EPYC).", "PBEsol+U relaxation (24 atoms, 36 k-points, spin-polarised, 7 steps): 18 s on 16 vCPUs (AMD EPYC).", "PBEsol+U single point with band energies, 3 runs (24 atoms, 150 k-points, spin-polarised): from 19 s (bands at 15 k-points) to 61 s (bands at 150 k-points) on 16 vCPUs (AMD EPYC), summing to 1.9 min.", "PBEsol+U DFPT permittivity and Born charges with their ground state (24 atoms, 56 k-points, further k-points of its own for the field's response, spin-polarised): 58 s on 16 vCPUs (AMD EPYC).", "phono3py and FourPhonon, phonon Boltzmann transport with three-phonon scattering and randomly sampled four-phonon processes, after a fit of force constants to given forces (12 atoms, 637 three-phonon q-points): 7.1 min on 16 vCPUs (AMD EPYC).", "Together these used 24 vCPU-hours."]}}